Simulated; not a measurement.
{"formula": "Mg2GeO4", "space_group": "Fd-3m", "property": "quasiparticle band gap", "method": {"name": "G₀W₀ from r²SCAN, without phonons or spin–orbit coupling, but for the values that name the coupling", "program": "dft", "known_error": "In our tests on 25 oxides such as SnO₂, CaO and LaAlO₃, G₀W₀ from r²SCAN missed 12 measured band gaps by 0.4 eV on average, either way, and lay 0.3 above 13 edges of absorption."}, "notes": ["For the gap with spin–orbit coupling, each band edge is moved as the coupling moves it in r²SCAN.", "Excitons absorb light below this gap: by some tens of meV in a covalent semiconductor, by up to several tenths of an eV in an oxide, and by 1 to 4 eV where molecular ions or separate groups, such as NO₂⁻ or VO₄³⁻, hold them.", "The DFT code gives the quasiparticle levels, and our own scripts extrapolate them in plane waves and k-points and interpolate them onto a denser mesh of k-points.", "The remaining notes are on the crystal's structure and ground state.", "The measured crystal that matches it was made under high pressure, and may be only metastable at normal pressure."], "caution": "Some of these results are doubtful; see the notes after them.", "values": {"band_gap_eV": 6.56, "gap_type": "direct, or nearly so", "valence_top_at": "Γ", "conduction_bottom_at": "Γ", "least_direct_gap_eV": 6.56, "numerical_error_eV": 0.08, "quasiparticle_weight_at_valence_top": 0.8, "quasiparticle_weight_at_conduction_bottom": 0.85, "gap_between_the_same_states_in_r²SCAN_eV": 4.12, "gap_between_the_same_states_with_bare_exchange_eV": 14.0, "band_gap_with_spin_orbit_eV": 6.56, "least_direct_gap_with_spin_orbit_eV": 6.56}, "measured": ["Measured on Mg2GeO4 (spinel, Fd-3m): optical gap 5.1 eV (film, spectroscopic ellipsometry)."], "structure": {"origin_choice": 2, "cell": {"a": 8.248}, "sites": [["Mg", "16c", 0, 0, 0], ["Ge", "8b", 0.375, 0.375, 0.375], ["O", "32e", 0.2502, 0.2502, 0.2502]], "relaxed_in": "r²SCAN", "starting_structure": "a measured one from the Crystallography Open Database"}, "ground_state": {"method": "r²SCAN", "program": "dft", "energy_above_hull_meV_per_atom": 0, "band_gap_eV": 4.12, "magnetic_order": "none"}, "notes_on_the_results": {"notes": ["Other k-points, in another valley or along a flat band, lie so near an edge in energy that whether the gap is direct is too close to tell.", "On 64 k-points, with the screening and the empty bands cut off at 100 eV, G₀W₀'s gap is an unconverged 6.15 eV. Extrapolating the mesh, from 16 and 64 points, changes that by −0.01 eV. Extrapolating the basis, by runs with harder PAW files and cutoffs of up to 260 eV on a coarser mesh, and by a remainder that is fitted to higher cutoffs in small cells, changes it by +0.43 eV. The numerical error is about ±0.08 eV, mostly from the basis.", "Spin–orbit coupling changes r²SCAN's gap by under 0.02 eV.", "The remaining notes are on the crystal's structure and ground state.", "Learned potentials relaxed some other structures of this formula and put them higher, and DFT didn't calculate them, so one may still be lower."]}, "run_times": {"this_property": ["G₀W₀@r²SCAN quasiparticle energies with their ground state, 6 runs (14 atoms): from 13 s (4 k-points, 377 bands, 100 eV screening cutoff) to 4.6 min (4×4×4 k-mesh, 377 bands, 100 eV screening cutoff) on 4 vCPUs, summing to 10 min.", "r²SCAN single point with band energies (14 atoms, 4×4×4 k-mesh, bands at 4 k-points): 4 s on 4 vCPUs (Intel Xeon).", "r²SCAN+SOC single point with band energies (14 atoms, 4×4×4 k-mesh, with a search for the band edges): 40 s on 16 vCPUs (AMD EPYC).", "Together these used 51 vCPU-minutes."]}}